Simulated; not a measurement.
{"formula": "Ag8Al3", "space_group": "C2/m", "property": "electric field gradients and quadrupole couplings", "method": {"name": "r²SCAN", "program": "dft", "known_error": "In our tests on 74 crystals, 83 quadrupole couplings of various elements lay typically 10% from the measured ones, and within 25% four times in five, though small ones can be far off."}, "caution": "Some of these results are doubtful; see the notes after them.", "values": {"sites": null}, "structure": {"cell": {"a": 9.262, "b": 3.869, "c": 10.552, "beta": 105.37}, "sites": [["Ag", "4i", 0.1842, 0, 0.2747], ["Ag", "4i", 0.2788, 0, 0.9111], ["Ag", "4i", 0.3695, 0, 0.5443], ["Ag", "4i", 0.4536, 0, 0.1828], ["Al", "2a", 0, 0, 0], ["Al", "4i", 0.095, 0, 0.6376]], "relaxed_in": "r²SCAN", "starting_structure": "a calculated one from the Alexandria database"}, "ground_state": {"method": "r²SCAN", "program": "dft", "energy_above_hull_meV_per_atom": 28, "magnetic_order": "none"}, "notes_on_the_results": {"notes": ["The gradients are for atoms at rest. Vzz is the tensor's principal value of largest size, in 10²¹ V/m², and η its asymmetry. C_Q is the size of eQVzz/h, for ²⁷Al, which has spin 5/2 and Q = +146.6 mb (Stone, IAEA, INDC(NDS)-0833, 2021). A site's number counts its element's sites in the structure's order. None is given as a value, since a gradient at Al didn't settle.", "The gradient at Al1 didn't settle, since its Vzz of about +0.18 changes by 0.05 on a coarser mesh of k-points.", "At Al2, Vzz = −0.124 along its bonds to Ag and Al and η = 0.55, so ²⁷Al has C_Q = 0.439 MHz and its highest NQR line at 0.125 MHz. A coarser mesh of k-points changes it by 19%.", "By Löwdin's projections, Al2's p orbital along the axis of Vzz holds 0.88 electrons, and the two across it 0.91 each on average. These counts move charge from anions to cations, so they compare only between sites with like neighbours, and to about 0.03 electron. In our tests an imbalance of under 0.2 electron followed the gradient poorly.", "Vzz at other sites: Ag1 −1.23, Ag2 −1.50, Ag3 +2.25, Ag4 −3.26.", "At another element's site that isn't called unsure, a coarser mesh of k-points may change the gradient by up to a quarter, or by 0.04 × 10²¹ V/m² where it is small.", "The remaining notes are on the crystal's structure and ground state.", "Started from a learned potential's guess instead, DFT relaxes the crystal into another form, with space group C2/m and 16.58 Å³ per atom, which is 7 meV per atom lower.", "Another structure of this formula, one built by analogy with a form of Au₈Al₃, in space group R-3c, lies 11 meV per atom below the crystal."]}, "run_times": {"this_property": ["r²SCAN single point with electric field gradients, 2 runs (11 atoms): 8 s (540 k-points) and 13 s (1,080 k-points) on 16 vCPUs (AMD EPYC).", "r²SCAN single point (11 atoms, 540 k-points): 14 s on 16 vCPUs (AMD EPYC).", "Together these used 9.3 vCPU-minutes."]}}